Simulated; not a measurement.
{"material": "amorphous SiO₂/largely crystalline HfO₂ with an oxide layer of Tc", "family": "dipole layers between amorphous silica and largely crystalline hafnia", "design": {"dopant": "Tc", "codopant": null, "share": 50}, "added_cations_1e14_per_cm2": {"Tc": 7.26}, "method": "Learned potentials made this structure. NEP89 quenched the two films, and PET-MAD relaxed them, and then, with every mass set to 25 u, melted the middle of the stack at 5000 K, held it at 3200 K for 4.5 ps, cooled it to 1400 K in 9 ps and then to 100 K, and relaxed it. r²SCAN at 500 eV (PAW, Γ point, dipole correction) then relaxed it for up to 12 steps, towards 0.12 eV/Å. Atoms tagged 0 stayed where the potentials put them, and those tagged 2 moved as one body. The undoped stacks' and crystalline oxides' values were calculated beforehand in the DFT code, with the same PAW files. A threshold shift is the vacuum step of a blank, which is the same stack with a layer of HfO₂, less this stack's. In trials with Tc alone, no chain of bonds joined the silica to the hafnia in 8 of 11 cells. The shift of such a cell is that of two separate faces with the oxide between them, and not of a bonded gate stack.", "check_against_measurements": "This method missed its check: for six elements, differences between mean shifts were 0.32 V off, where 0.25 was allowed and predicting no change gives 0.44. That supports a large change's direction, and not its size. The other quantities are unchecked. No measured shift was compared for Tc.", "limits": "There is no silicon channel, gate metal or fixed charge, and the layer was put at the interface by hand. The potentials have no explicit long-range electrostatics. PET-MAD's energies favour large dipoles more than r²SCAN's do, so it probably exaggerates differences between layers. The slab's free faces can set its gap. The melt's height is fixed by an assumed volume for each oxide, which the added thickness mostly repeats.", "note": "This is one small glass. Its step scatters from glass to glass by 0.6 to 1.2 V, depending on the layer, so only the mean of many is a prediction. A state's shares are as the DFT code divides it among the atoms, and another division would give other shares.", "zero_of_the_shifts": "The blank only adds HfO₂ to HfO₂, which should shift nothing, yet its vacuum step lies 0.26 ± 0.05 V from that of the stack with no layer, for an unknown cause. So the zero of these shifts is unsure by about that much, and those from the blank were mostly more negative than the measured ones.", "r2SCAN": {"vacuum_step_hafnia_less_silica_eV": -1.062, "slab_gap_eV": 1.469, "highest_filled_state_shares": {"Si": 0.0, "O": 0.95, "Hf": 0.05, "Tc": 0.0}, "lowest_empty_state_shares": {"Si": 0.0, "O": 0.47, "Hf": 0.03, "Tc": 0.51}, "threshold_shift_V": -0.543, "largest_force_left_eV_per_angstrom": 0.093, "dopants": {"Tc": {"effective_coordination_number": 3.89, "oxygen_bond_angstrom": 1.713, "share_of_its_oxygens_on_Si": 0.06, "share_of_its_oxygens_on_Hf": 0.45}}, "Si_O_Si_bridges": 47, "oxygens_on_one_Si": 2, "O_O_bonds": 0}, "structure_from_the_learned_potentials": {"cell_angstrom": [10.5, 10.5, 33.0], "elements": "Si Si O O Si O O Si O Si Si Si O O O O Si Si O O O O Si O O O O O Si O Si O O O O O Si O Si O Si O O O O O O O O O Si O Si Si Si Si O Si O O O O O Si Si O O O O O O Si O Hf O Hf O O O O O O O O O Hf O Hf Hf O O O O O O Hf Hf O Hf Hf O O O O O O Hf Hf O Hf Hf Hf O O Hf O Hf O O Hf O Hf O O Hf Hf O Hf O O O O O O Hf O O O O Hf O Hf O O O Tc O O O Tc Tc O Tc O O O O O O O O O O O Tc O Tc O Tc O O O O Tc O O O O O O", "tags": "011000010001101000101101010110100101011010111000000101110001111011010101222121111121211212211212111121122221112122212222222212112221112211221111111111111111111111111111111111111111", "positions_angstrom": [[4.136, 7.156, 6.612], [6.324, 9.696, 13.187], [7.839, 1.88, 11.213], [8.192, 3.64, 8.93], [0.783, 10.255, 6.264], [3.46, 0.611, 9.296], [5.888, 6.121, 8.831], [3.805, 6.359, 11.886], [10.328, 5.417, 8.209], [1.398, 2.364, 6.758], [1.23, 7.497, 6.183], [6.253, 7.321, 13.288], [8.713, 9.799, 11.157], [1.045, 3.868, 6.334], [2.485, 2.87, 10.132], [9.166, 0.664, 9.129], [3.33, 0.616, 7.689], [4.938, 7.411, 9.228], [4.882, 6.478, 13.092], [4.761, 0.127, 7.15], [0.438, 10.086, 14.94], [7.488, 6.248, 13.404], [5.347, 4.935, 7.809], [3.01, 1.053, 11.93], [4.253, 4.158, 8.718], [6.43, 8.462, 12.099], [7.31, 9.97, 7.365], [0.992, 6.263, 10.322], [9.343, 8.354, 10.901], [4.71, 5.647, 6.493], [8.506, 3.232, 10.501], [0.608, 2.029, 8.139], [0.932, 1.259, 5.629], [1.015, 0.64, 10.303], [3.703, 7.352, 8.171], [3.796, 4.877, 11.264], [5.804, 9.42, 7.433], [4.908, 2.561, 10.981], [8.585, 5.851, 12.25], [8.168, 1.87, 6.984], [10.456, 1.554, 9.507], [9.794, 10.191, 6.86], [7.652, 0.12, 13.326], [5.262, 0.266, 12.62], [2.323, 6.678, 12.494], [0.265, 6.257, 5.74], [1.03, 7.616, 7.813], [5.348, 8.243, 6.365], [2.071, 10.156, 7.282], [5.714, 8.797, 8.937], [7.937, 3.423, 7.357], [10.075, 2.828, 10.421], [8.584, 0.428, 7.607], [2.492, 1.261, 10.426], [3.902, 3.658, 10.23], [0.828, 6.722, 11.89], [6.418, 3.913, 7.18], [10.377, 4.962, 6.647], [2.784, 7.264, 5.755], [4.274, 7.358, 10.697], [0.191, 8.224, 11.834], [8.206, 4.457, 11.508], [6.902, 7.384, 23.867], [0.256, 6.779, 8.978], [4.489, 1.626, 12.276], [8.409, 7.068, 11.213], [2.973, 2.084, 7.059], [9.716, 7.986, 9.367], [0.846, 8.879, 5.413], [10.185, 5.808, 12.652], [8.918, 4.305, 6.402], [8.509, 0.636, 12.049], [3.515, 0.268, 27.523], [10.135, 7.265, 26.06], [6.001, 2.016, 25.759], [3.038, 1.011, 20.818], [5.999, 5.515, 25.767], [10.018, 7.185, 23.877], [8.564, 7.486, 21.646], [6.957, 1.104, 20.31], [4.771, 1.884, 21.535], [6.791, 1.921, 17.749], [0.75, 9.014, 25.767], [9.644, 9.615, 21.189], [0.747, 5.516, 25.773], [5.481, 3.657, 21.961], [7.823, 6.705, 16.364], [2.222, 2.016, 27.151], [8.35, 8.74, 19.794], [8.764, 3.764, 27.528], [8.724, 2.021, 25.564], [4.279, 7.737, 19.581], [10.337, 0.46, 23.977], [3.477, 2.023, 25.567], [1.809, 2.644, 21.276], [10.135, 3.766, 26.056], [1.162, 2.151, 23.19], [4.872, 4.095, 23.819], [8.651, 1.793, 23.454], [9.975, 9.1, 23.108], [6.0, 9.015, 25.764], [4.236, 0.034, 19.179], [9.971, 3.438, 23.936], [3.476, 9.014, 25.571], [3.513, 3.765, 27.526], [8.722, 5.515, 25.571], [2.221, 5.514, 27.156], [0.071, 5.312, 23.212], [9.017, 10.284, 18.843], [3.293, 9.235, 23.398], [2.221, 9.014, 27.155], [10.229, 0.802, 20.037], [8.764, 0.268, 27.518], [8.762, 7.265, 27.529], [7.47, 9.014, 27.152], [8.238, 5.082, 22.997], [10.138, 0.266, 26.051], [6.322, 3.764, 27.577], [3.472, 5.515, 25.57], [7.472, 2.016, 27.148], [3.512, 7.265, 27.524], [4.888, 0.266, 26.053], [6.325, 0.267, 27.577], [1.072, 3.764, 27.583], [3.38, 5.472, 23.446], [7.47, 5.514, 27.154], [4.614, 3.161, 16.446], [6.068, 0.36, 22.338], [1.075, 0.266, 27.577], [1.072, 7.268, 27.587], [6.322, 7.266, 27.58], [1.719, 5.637, 19.065], [4.929, 0.015, 23.907], [6.042, 5.928, 21.687], [4.884, 3.765, 26.052], [8.724, 9.012, 25.569], [1.407, 8.893, 22.975], [1.514, 0.051, 20.066], [0.75, 2.017, 25.764], [4.885, 7.263, 26.054], [6.469, 9.11, 18.619], [1.83, 4.649, 20.823], [4.074, 7.351, 23.692], [1.931, 8.065, 17.592], [4.529, 2.595, 13.586], [5.482, 2.476, 15.173], [10.434, 4.715, 21.372], [6.566, 9.151, 21.045], [7.885, 10.452, 23.141], [5.131, 9.156, 19.738], [7.154, 5.949, 17.706], [9.914, 1.145, 12.692], [7.317, 2.432, 19.253], [9.969, 1.773, 21.901], [3.758, 4.657, 21.529], [3.156, 2.555, 19.149], [1.583, 2.006, 14.339], [6.103, 8.572, 14.4], [0.622, 1.836, 18.303], [5.756, 0.836, 15.434], [10.111, 7.658, 19.079], [4.232, 9.753, 21.532], [1.791, 6.125, 22.286], [9.608, 1.912, 15.486], [7.418, 6.511, 22.537], [2.773, 1.022, 16.745], [0.856, 6.901, 18.118], [6.404, 3.73, 20.042], [0.139, 1.15, 14.401], [5.48, 5.914, 17.526], [7.783, 4.354, 17.838], [6.936, 3.288, 14.978], [1.963, 3.674, 16.77], [2.183, 2.284, 17.682], [9.023, 2.598, 19.428], [1.829, 4.048, 23.643], [7.585, 6.86, 19.181], [0.16, 6.189, 16.779], [6.898, 2.358, 22.764], [2.513, 0.747, 22.844]]}, "structure_after_r2SCAN": {"cell_angstrom": [10.5, 10.5, 33.0], "elements": "Si Si O O Si O O Si O Si Si Si O O O O Si Si O O O O Si O O O O O Si O Si O O O O O Si O Si O Si O O O O O O O O O Si O Si Si Si Si O Si O O O O O Si Si O O O O O O Si O Hf O Hf O O O O O O O O O Hf O Hf Hf O O O O O O Hf Hf O Hf Hf O O O O O O Hf Hf O Hf Hf Hf O O Hf O Hf O O Hf O Hf O O Hf Hf O Hf O O O O O O Hf O O O O Hf O Hf O O O Tc O O O Tc Tc O Tc O O O O O O O O O O O Tc O Tc O Tc O O O O Tc O O O O O O", "tags": "011000010001101000101101010110100101011010111000000101110001111011010101222121111121211212211212111121122221112122212222222212112221112211221111111111111111111111111111111111111111", "positions_angstrom": [[4.136, 7.156, 6.612], [6.368, 9.696, 13.17], [7.891, 1.906, 11.26], [8.192, 3.64, 8.93], [0.783, 10.255, 6.264], [3.46, 0.611, 9.296], [5.888, 6.121, 8.831], [3.85, 6.34, 11.889], [10.328, 5.417, 8.209], [1.398, 2.364, 6.758], [1.23, 7.497, 6.183], [6.295, 7.332, 13.285], [8.856, 9.855, 11.238], [1.045, 3.868, 6.334], [2.503, 2.874, 10.149], [9.166, 0.664, 9.129], [3.33, 0.616, 7.689], [4.938, 7.411, 9.228], [4.933, 6.48, 13.084], [4.761, 0.127, 7.15], [0.942, 10.158, 14.718], [7.532, 6.265, 13.417], [5.347, 4.935, 7.809], [3.038, 1.055, 11.935], [4.253, 4.158, 8.718], [6.482, 8.466, 12.083], [7.31, 9.97, 7.365], [1.006, 6.255, 10.314], [9.432, 8.392, 10.939], [4.71, 5.647, 6.493], [8.531, 3.251, 10.504], [0.608, 2.029, 8.139], [0.932, 1.259, 5.629], [1.02, 0.653, 10.317], [3.703, 7.352, 8.171], [3.868, 4.858, 11.271], [5.804, 9.42, 7.433], [4.941, 2.533, 10.951], [8.63, 5.873, 12.261], [8.168, 1.87, 6.984], [10.459, 1.552, 9.506], [9.794, 10.191, 6.86], [7.677, 0.134, 13.354], [5.294, 0.266, 12.64], [2.367, 6.628, 12.492], [0.265, 6.257, 5.74], [1.03, 7.616, 7.813], [5.348, 8.243, 6.365], [2.071, 10.156, 7.282], [5.714, 8.797, 8.937], [7.937, 3.423, 7.357], [10.094, 2.837, 10.413], [8.584, 0.428, 7.607], [2.503, 1.264, 10.433], [3.929, 3.644, 10.23], [0.876, 6.698, 11.89], [6.418, 3.913, 7.18], [10.377, 4.962, 6.647], [2.784, 7.264, 5.755], [4.289, 7.351, 10.7], [0.283, 8.216, 11.851], [8.235, 4.504, 11.479], [7.144, 8.051, 24.201], [0.256, 6.779, 8.978], [4.524, 1.619, 12.263], [8.48, 7.122, 11.262], [2.973, 2.084, 7.059], [9.754, 8.012, 9.395], [0.846, 8.879, 5.413], [10.227, 5.798, 12.658], [8.918, 4.305, 6.402], [8.577, 0.686, 12.124], [3.732, 0.938, 27.97], [10.352, 7.935, 26.507], [6.218, 2.686, 26.206], [3.24, 1.613, 21.241], [6.215, 6.185, 26.214], [10.212, 7.865, 24.318], [8.852, 7.992, 21.967], [6.762, 1.587, 20.562], [4.905, 2.546, 22.062], [6.91, 2.523, 18.02], [0.966, 9.684, 26.214], [9.808, 10.295, 21.673], [0.964, 6.186, 26.22], [5.672, 4.31, 22.378], [7.761, 7.034, 16.522], [2.439, 2.686, 27.598], [8.608, 9.365, 20.221], [8.98, 4.434, 27.975], [8.941, 2.691, 26.011], [4.558, 8.268, 20.221], [10.552, 1.14, 24.42], [3.694, 2.693, 26.014], [2.077, 3.304, 21.698], [10.351, 4.436, 26.504], [1.407, 2.813, 23.62], [5.128, 4.761, 24.251], [8.867, 2.491, 23.892], [10.231, 9.782, 23.572], [6.216, 9.685, 26.211], [4.326, 0.453, 19.598], [10.231, 4.098, 24.395], [3.692, 9.684, 26.018], [3.73, 4.435, 27.973], [8.938, 6.184, 26.018], [2.438, 6.184, 27.603], [0.305, 5.989, 23.696], [9.169, 10.955, 19.311], [3.529, 9.894, 23.865], [2.437, 9.684, 27.602], [10.378, 1.496, 20.511], [8.98, 0.938, 27.965], [8.979, 7.935, 27.977], [7.687, 9.684, 27.599], [8.498, 5.71, 23.505], [10.355, 0.936, 26.498], [6.539, 4.434, 28.024], [3.689, 6.184, 26.017], [7.688, 2.686, 27.595], [3.729, 7.934, 27.972], [5.104, 0.936, 26.5], [6.541, 0.937, 28.024], [1.289, 4.434, 28.03], [3.628, 6.144, 23.901], [7.686, 6.184, 27.602], [4.924, 3.614, 16.253], [6.281, 1.03, 22.773], [1.292, 0.936, 28.025], [1.289, 7.937, 28.034], [6.538, 7.936, 28.027], [1.932, 6.271, 19.542], [5.151, 0.689, 24.349], [6.386, 6.465, 22.028], [5.101, 4.435, 26.499], [8.941, 9.682, 26.016], [1.644, 9.544, 23.416], [1.665, 0.753, 20.478], [0.967, 2.687, 26.211], [5.101, 7.933, 26.501], [6.645, 9.593, 19.061], [2.045, 5.322, 21.328], [4.332, 8.022, 24.146], [2.317, 8.641, 18.035], [4.597, 2.612, 13.558], [5.629, 2.619, 15.098], [10.657, 5.376, 21.867], [6.822, 9.735, 21.513], [8.074, 11.167, 23.605], [5.369, 9.724, 20.223], [7.403, 6.491, 18.067], [9.943, 1.253, 12.812], [7.271, 2.947, 19.594], [10.204, 2.456, 22.355], [3.988, 5.369, 21.976], [3.421, 2.986, 19.474], [1.662, 2.282, 14.312], [6.14, 8.586, 14.385], [0.7, 2.758, 18.887], [5.736, 1.037, 15.656], [10.592, 8.506, 19.691], [4.489, 10.395, 21.988], [2.013, 6.809, 22.796], [9.878, 1.673, 15.687], [7.705, 7.11, 22.935], [2.571, 1.56, 17.142], [1.15, 7.614, 18.644], [6.304, 4.228, 20.304], [0.374, 1.208, 14.42], [5.739, 6.511, 18.287], [7.983, 4.889, 18.271], [7.159, 3.189, 14.703], [2.314, 4.288, 17.219], [2.273, 2.885, 18.129], [8.928, 3.129, 20.026], [2.088, 4.703, 24.049], [8.181, 7.534, 19.296], [0.267, 6.985, 17.374], [7.174, 3.038, 23.036], [2.714, 1.371, 23.272]]}, "run_times": ["melt and quench of 2 cells with the learned potential PET-MAD, 64 runs (180 atoms): 2,883 to 8,793 s each on 4 vCPUs (AMD EPYC, Intel Xeon).", "r²SCAN relaxation, 114 runs (180 atoms): 167 to 1,161 s each on 16 vCPUs (AMD EPYC, Intel Xeon).", "HSE06 single point, 4 runs (180 atoms): 916 to 1,909 s each on 16 vCPUs (AMD EPYC, Intel Xeon).", "r²SCAN relaxation (180 atoms): 895 s on 16 vCPUs (AMD EPYC)."]}